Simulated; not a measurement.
{"formula": "Cu2MgSiSe2S2", "space_group": "C2", "property": "surface energy and band edges", "of": {"face": "(1 0 0)", "termination": "half a plane of Cu, with SeS at 1.30 Å beneath it as cut"}, "method": {"name": "r²SCAN on a slab, with HSE06 for the band edges that are marked so", "program": "dft", "known_error": "In our tests on ten faces, ionisation energies were on average 0.4 eV off in HSE06 and 0.8 in r²SCAN, and up to 1.1 and 1.7 too low (MgO), and seven faces' affinities 0.3 and 0.4 eV off on average, and up to 0.9 and 1.2; the surface energy is untested."}, "notes": ["The cut leaves half of one plane on each side, and a face that ends in a whole plane can have very different values.", "The cut breaks 6.5 Cu–S (2.28 Å) and 6.5 Cu–Se (2.43 Å) bonds per nm², for the two new faces together.", "The slab is bare and stoichiometric. A learned potential (PET-OMat) chose its cut and starting positions, from which r²SCAN relaxed it, with its middle held. A reconstruction may have been missed.", "The remaining notes are on the crystal's structure and ground state.", "r²SCAN puts Cu's and Ag's filled d levels too high, so such a compound's gap is typically 0.6 to 1.1 eV too narrow, and can close."], "caution": "Some of these results are doubtful; see the notes after them.", "values": {"surface_energy_J_per_m2": 0.37, "ionisation_energy_eV": 4.92, "electron_affinity_eV": 3.24, "ionisation_energy_hse06_eV": 5.52, "electron_affinity_hse06_eV": 3.04, "gap_at_face_eV": 1.68, "tensile_surface_stress_averaged_over_directions_N_per_m": 0.0, "outer_atoms_move_out_from_slab_middle_A": {"Cu": -1.07}}, "structure": {"cell": {"a": 11.84, "b": 5.529, "c": 5.541, "beta": 117.09}, "sites": [["Cu", "4c", 0.2504, 0, 0.2787], ["Mg", "2a", 0, 0.5118, 0], ["Si", "2b", 0, 0.9853, 0.5], ["Se", "4c", 0.1303, 0.2221, 0.8578], ["S", "4c", 0.1239, 0.7693, 0.3985]], "relaxed_in": "r²SCAN", "starting_structure": "a calculated one from the Open Quantum Materials Database", "slab": {"atoms": 32, "thickness_A": 21.1, "surface_cell": {"a": 5.53, "b": 5.54, "gamma": 90.0}}}, "ground_state": {"method": "r²SCAN", "program": "dft", "energy_above_hull_meV_per_atom": 22, "magnetic_order": "none"}, "notes_on_the_results": {"notes": ["Relaxing moves Cu atoms by up to 1.1 Å, so the values are of a face that has rearranged, and may no longer end as it was cut."]}, "run_times": {"this_property": ["The learned potential PET-OMat, first guess at the structure, which DFT may not use (8 atoms): 12 s on 4 vCPUs (AMD EPYC).", "The learned potential PET-OMat, screening and relaxations of candidate slabs, 3 runs (at most 128 atoms): from 70 s (1 face) to 3.4 min (15 faces) on 16 vCPUs (AMD EPYC), summing to 6.0 min.", "r²SCAN relaxation in a fixed cell, 2 runs (9 k-points, cell with vacuum): 12 s (32 atoms, 3 steps) and 74 s (24 atoms, 5 steps) on 16 vCPUs.", "r²SCAN single point, 3 runs: from 16 s (8 atoms, 80 k-points) to 56 s (32 atoms, 16 k-points, cell with vacuum) on 4 vCPUs, summing to 1.9 min.", "r²SCAN single point with band energies (32 atoms, 16 k-points, bands at 28 k-points, cell with vacuum): 48 s on 16 vCPUs (AMD EPYC).", "r²SCAN single point with band energies (8 atoms, 50 k-points, bands at 1 k-point): 9 s on 4 vCPUs (AMD EPYC).", "HSE06 single point with band energies (8 atoms, 60 k-points, bands at 3 k-points): 30 s on 16 vCPUs (AMD EPYC).", "r²SCAN single point with band energies (8 atoms, 60 k-points, bands at 1 k-point): 10 s on 4 vCPUs (AMD EPYC).", "r²SCAN single point with band energies, 2 runs (bands at 18 k-points, cell with vacuum): 2.5 min (80 atoms, 8 k-points) and 2.7 min (72 atoms, 12 k-points) on 16 vCPUs (AMD EPYC).", "r²SCAN single point, 3 runs: from 17 s (16 atoms, 40 k-points) to 23 s (8 atoms, 216 k-points) on 4 vCPUs (AMD EPYC), summing to 60 s.", "r²SCAN single point, 6 runs (cell with vacuum): from 20 s (48 atoms, 6 k-points) to 62 s (72 atoms, 12 k-points) on 16 vCPUs (AMD EPYC), summing to 3.8 min.", "HSE06 single point, 3 runs (cell with vacuum): from 43 s (24 atoms, 9 k-points) to 2.7 min (48 atoms, 6 k-points) on 16 vCPUs (AMD EPYC), summing to 5.7 min.", "r²SCAN relaxation in a fixed cell, 4 runs (cell with vacuum): from 34 s (48 atoms, 6 k-points, 5 steps) to 76 s (72 atoms, 8 k-points, 6 steps) on 16 vCPUs (AMD EPYC), summing to 4.0 min.", "Together these used 7.5 vCPU-hours.", "These runs were for 3 cuts of its faces together."]}}